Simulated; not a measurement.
{"conductor": "WSi2 (C11b)", "space_group": "I4/mmm (139)", "shape": "a free-standing wire along [001]", "atoms_in_the_bare_cut's_repeat": "W16Si32", "nominal_diameter_nm_at_r²SCAN's_lattice": 1.03, "series": ["The wires of WSi2 (C11b) along [001]"], "about": "The ballistic conductance counts the channels that are open along the current, with the atoms at rest. It's the most that this perfect periodic structure could pass, with ideal contacts, and isn't a resistivity: a real line conducts far less once it's longer than a mean free path, and roughness can scatter its surface's states most.", "method": "Plane-wave PAW DFT in VASP, in r²SCAN, PBEsol, RPBE and PBEsol+SOC, at 450 eV, with the datasets Si and W_sv, about 11 Å of vacuum and no dipole correction. The structure is r²SCAN's, and in PBEsol and RPBE it's scaled evenly to that method's own bulk volume, without being relaxed again. PBEsol+SOC adds spin–orbit coupling to PBEsol's converged potential, without further self-consistency. The self-consistent run, which gives the work function, has a Gaussian smearing of 0.06 eV, and k-points that span 60 Å or more. In its fixed potential we took the bands and their slopes at 33 k-points in r²SCAN, on a mesh that is 3 times as fine near the Fermi level. Our own script then continued each level linearly across its cell of that mesh, found the chemical potential at 300 K, and averaged the number of open channels over the electrons' energies. The bulk's values are calculated likewise, along the same direction. The nominal diameter and cross-section are those of a cylinder that holds the conductor's atoms at the bulk's mean volume for an atom. The excess energy is at 0 K, over as much of the bulk crystal as its atoms make. 1 fΩ m² is 10⁻¹⁵ Ω m², and one quantum is 77.5 µS.", "structure_found_by": "Of the round cuts of about this diameter through the crystal, we took the one that breaks the fewest bonds for its girth and keeps near the formula, by a count of bonds and not by DFT. It keeps r²SCAN's bulk lattice along its axis, in the shortest repeat. PBEsol relaxed all its atoms, both as cut and from a shaken start with no symmetry. The shaken one ended no lower, to within 13 meV, so r²SCAN then relaxed the other. Longer repeats and other packings weren't searched, so it needn't be the lowest form, and a real wire might reconstruct or break up. r²SCAN's relaxation has 0.1 eV of smearing, and k-points that span 40 Å or more. With those it also tried a start with parallel moments and one with mixed signs. No moment of 0.1 μB stayed that lowers the cell by 3 meV, so the final runs start with no spin.", "tests": "Our sums gave free electrons' exact conductance within 1% in one, two and three dimensions, but they can miscount at a node or a small gap, usually upwards, unless the mesh there is very fine. Several metals' bulk conductances are within about 1% of those that a second code, our DFT code, gave by another method, and CoSi's and CuAl2's within 3%. A finer mesh moved most tested bulks' by at most about 1%. In six wires, of Cu, Ru, Mo, NiAl, CoSi and NbAs, a cutoff of 600 eV, 5 Å more vacuum or denser k-points in the self-consistent run moved r²SCAN's conductance by at most 1.3%, its excess energy by 0.2% and its work function by 0.09 eV (2%). Two other settings matter more. ", "lab_check": "The conductance hasn't been checked against measurements. The work functions missed our check, on 24 clean faces of ten elements, in films of 1.5 nm or more, against Derry, Kern and Worth's recommended values (as arXiv:1902.07811 quotes them). On average r²SCAN's were 0.28 eV (5.9%) off, PBEsol's 0.20 eV (4.2%) and RPBE's 0.41 eV (8.7%), mostly too low, where our mark was 5%. Their changes between faces were 38 to 43% off, against a mark of 35%, though about 89% had the right sign.", "results": {"r²SCAN": {"ballistic_conductance_along": {"[001]": {"in_quanta_of_2e2_over_h": 6.44, "per_area_of_the_cross_section_per_fOhm_m2": 0.604, "the_bulk's_per_fOhm_m2": 0.135, "over_the_bulk's": 4.48, "quanta_with_the_chemical_potential_shifted_by_eV": {"-0.2": 10.3, "-0.1": 8.06, "+0.1": 5.21, "+0.2": 5.94}, "conductivity_over_the_bulk's_if_all_states_had_one_lifetime": 2.51}}, "density_of_states_at_the_chemical_potential_per_eV_and_atom_of_the_conductor": 0.39, "the_bulk's_density_of_states": 0.0638, "work_function_eV": 4.51, "excess_energy_eV_per_atom": 0.818, "excess_energy_per_nominal_surface_J_m2": 2.5}, "PBEsol": {"lengths_scaled_by": 0.9988, "ballistic_conductance_along": {"[001]": {"in_quanta_of_2e2_over_h": 6.28, "per_area_of_the_cross_section_per_fOhm_m2": 0.59, "the_bulk's_per_fOhm_m2": 0.151, "over_the_bulk's": 3.92, "quanta_with_the_chemical_potential_shifted_by_eV": {"-0.2": 11.5, "-0.1": 8.55, "+0.1": 5.77, "+0.2": 7.03}, "conductivity_over_the_bulk's_if_all_states_had_one_lifetime": 2.27}}, "density_of_states_at_the_chemical_potential_per_eV_and_atom_of_the_conductor": 0.395, "the_bulk's_density_of_states": 0.073, "work_function_eV": 4.55, "excess_energy_eV_per_atom": 0.867, "excess_energy_per_nominal_surface_J_m2": 2.66}, "RPBE": {"lengths_scaled_by": 1.0097, "ballistic_conductance_along": {"[001]": {"in_quanta_of_2e2_over_h": 6.13, "per_area_of_the_cross_section_per_fOhm_m2": 0.564, "the_bulk's_per_fOhm_m2": 0.142, "over_the_bulk's": 3.96, "quanta_with_the_chemical_potential_shifted_by_eV": {"-0.2": 11.6, "-0.1": 8.67, "+0.1": 4.83, "+0.2": 6.59}, "conductivity_over_the_bulk's_if_all_states_had_one_lifetime": 2.21}}, "density_of_states_at_the_chemical_potential_per_eV_and_atom_of_the_conductor": 0.475, "the_bulk's_density_of_states": 0.0739, "work_function_eV": 4.39, "excess_energy_eV_per_atom": 0.722, "excess_energy_per_nominal_surface_J_m2": 2.17}, "PBEsol+SOC": {"lengths_scaled_by": 0.9988, "ballistic_conductance_along": {"[001]": {"in_quanta_of_2e2_over_h": 6.09, "per_area_of_the_cross_section_per_fOhm_m2": 0.573, "the_bulk's_per_fOhm_m2": 0.148, "over_the_bulk's": 3.88, "quanta_with_the_chemical_potential_shifted_by_eV": {"-0.2": 8.93, "-0.1": 7.0, "+0.1": 5.56, "+0.2": 5.39}, "conductivity_over_the_bulk's_if_all_states_had_one_lifetime": 1.97}}, "density_of_states_at_the_chemical_potential_per_eV_and_atom_of_the_conductor": 0.538, "the_bulk's_density_of_states": 0.073}}, "agreement_on_the_conductance_per_area": {"[001]": {"range_across_methods_as_percent_of_their_mean": 7, "it_is": "above the bulk's in every method"}}, "inside_the_wire": {"about": "In r²SCAN. The shares of the conductance along [001] weigh each state by its projections on the atoms' spheres, which favour d orbitals.", "a_bond_joins_atoms_of_the_ideal_cut_within_A": 3.13, "percent_of_the_bulk's_bonds_lost": 20, "mean_change_in_a_bond's_length_percent": -1.1, "widest_distance_across_between_nuclei_A": 9.6, "percent_of_atoms_that_lost_a_bond": 75, "percent_of_the_conductance_on_those": 84}, "structure_in_r²SCAN": {"repeat_A": [[7.8023, 0.0, 0.0]], "currents'_directions": {"[001]": [1.0, 0.0, 0.0]}, "atoms_A": [["W", 3.901, 5.15, 7.38], ["Si", 6.482, 5.15, 7.319], ["Si", 1.321, 5.15, 7.319], ["W", 0.0, 3.61, 8.92], ["Si", 2.58, 3.549, 8.92], ["Si", 5.222, 3.549, 8.92], ["W", 0.0, 6.69, 8.92], ["Si", 2.58, 6.751, 8.92], ["Si", 5.222, 6.751, 8.92], ["W", 3.901, 5.15, 10.46], ["Si", 6.482, 5.15, 10.521], ["Si", 1.321, 5.15, 10.521], ["W", 0.0, 3.651, 5.814], ["Si", 2.632, 3.56, 5.744], ["Si", 5.17, 3.56, 5.744], ["W", 0.0, 6.649, 5.814], ["W", 3.901, 2.044, 7.421], ["Si", 2.632, 6.74, 5.744], ["Si", 6.533, 1.974, 7.33], ["Si", 5.17, 6.74, 5.744], ["Si", 1.269, 1.974, 7.33], ["W", 3.901, 8.256, 7.421], ["Si", 6.533, 8.326, 7.33], ["Si", 1.269, 8.326, 7.33], ["W", 3.901, 2.044, 10.419], ["Si", 6.533, 1.974, 10.51], ["Si", 1.269, 1.974, 10.51], ["W", 0.0, 3.651, 12.027], ["Si", 2.632, 3.56, 12.096], ["Si", 5.17, 3.56, 12.096], ["W", 3.901, 8.256, 10.419], ["Si", 6.533, 8.326, 10.51], ["Si", 1.269, 8.326, 10.51], ["W", 0.0, 6.649, 12.027], ["Si", 2.632, 6.74, 12.096], ["Si", 5.17, 6.74, 12.096], ["W", 3.901, 5.15, 4.302], ["Si", 6.495, 5.15, 4.141], ["Si", 1.307, 5.15, 4.141], ["W", 0.0, 0.531, 8.92], ["Si", 2.594, 0.37, 8.92], ["Si", 5.208, 0.37, 8.92], ["W", 0.0, 9.769, 8.92], ["Si", 2.594, 9.93, 8.92], ["Si", 5.208, 9.93, 8.92], ["W", 3.901, 5.15, 13.539], ["Si", 6.495, 5.15, 13.7], ["Si", 1.307, 5.15, 13.7]]}, "run_times": ["r²SCAN relaxation of a bulk crystal, in VASP, 2 runs (3 atoms): 59 to 133 s each on 16 vCPUs (AMD EPYC, Intel Xeon).", "r²SCAN bands of a bulk crystal, in VASP (3 atoms): 1,541 s on 32 vCPUs (Intel Xeon).", "PBEsol relaxation of a bulk crystal, in VASP, 2 runs (3 atoms): 16 to 63 s each on 16 vCPUs (AMD EPYC, Intel Xeon).", "PBEsol bands of a bulk crystal, in VASP (3 atoms): 377 s on 32 vCPUs (Intel Xeon).", "RPBE relaxation of a bulk crystal, in VASP, 2 runs (3 atoms): 25 to 100 s each on 16 vCPUs (AMD EPYC, Intel Xeon).", "RPBE bands of a bulk crystal, in VASP (3 atoms): 729 s on 32 vCPUs (AMD EPYC).", "PBEsol bands with spin–orbit coupling of a bulk crystal, in VASP (3 atoms): 2,118 s on 32 vCPUs (Intel Xeon).", "PBEsol relaxation of a wire, in VASP, 2 runs (48 atoms): 766 to 1,218 s each on 32 vCPUs (AMD EPYC, Intel Xeon).", "r²SCAN relaxation of a wire, in VASP (48 atoms): 1,226 s on 32 vCPUs (Intel Xeon).", "r²SCAN single point of a wire, in VASP, 2 runs (48 atoms): 805 to 2,169 s each on 32 vCPUs (Intel Xeon).", "r²SCAN bands of a wire, in VASP (48 atoms): 5,715 s on 32 vCPUs (AMD EPYC).", "r²SCAN single point of a bulk crystal, in VASP (3 atoms): 63 s on 16 vCPUs (Intel Xeon).", "PBEsol bands of a wire, in VASP (48 atoms): 2,959 s on 32 vCPUs (AMD EPYC).", "PBEsol single point of a bulk crystal, in VASP (3 atoms): 42 s on 16 vCPUs (AMD EPYC).", "RPBE bands of a wire, in VASP (48 atoms): 2,226 s on 32 vCPUs (AMD EPYC).", "RPBE single point of a bulk crystal, in VASP (3 atoms): 42 s on 16 vCPUs (Intel Xeon).", "PBEsol bands with spin–orbit coupling of a wire, in VASP (48 atoms): 9,510 s on 32 vCPUs (AMD EPYC)."]}